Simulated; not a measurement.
{"formula": "Cs2KInI4", "space_group": "P2/m", "property": "effective masses", "method": {"name": "r²SCAN+rVV10 without spin–orbit coupling or phonons, as the bare bands' conductivity masses, averaged over each edge's carriers at 300 K", "program": "The DFT code and BoltzTraP2 26.3.1", "known_error": "In our tests against HSE06 with spin–orbit coupling, r²SCAN's mean masses were 8% off for the electrons of 12 semiconductors and 13% off for the holes of nine, which were mostly too light."}, "notes": ["A carrier's mass is the harmonic mean over directions.", "The distance to the next band is the least at one k-point, among the states within 0.1 eV of the edge.", "Spin–orbit coupling on its heavy atoms can change the masses markedly.", "Coordinates of k are in the reciprocal axes of the conventional cell.", "The remaining notes are on the crystal's structure and ground state.", "The gap of a halide in r²SCAN+rVV10 is typically 25 to 35% too narrow, by our tests."], "values": {"electron_mass_mₑ": 0.61, "electron_masses_by_direction_mₑ": {"along b": 0.34, "at 15° from the normal to the bc plane": 0.67, "at 15° from c": 2.2}, "electron_density_of_states_mass_mₑ": 0.74, "effective_density_of_conduction_states_at_300_K_per_cm3": 1.6e+19, "conduction_bottom_at": "zone-boundary point k = (0, 0, 0.5)", "distance_to_the_next_conduction_band_eV": 0.66, "hole_mass_mₑ": 2.3, "hole_masses_by_direction_mₑ": {"at 4° from a": 1.6, "along b": 2.5, "at 4° from the normal to the ab plane": 4.1}, "hole_density_of_states_mass_mₑ": 2.9, "effective_density_of_valence_states_at_300_K_per_cm3": 1.2e+20, "valence_top_at": "zone-boundary point k = (0, 0.5, 0.5)", "distance_to_the_next_valence_band_eV": 1.11}, "structure": {"cell": {"a": 8.938, "b": 5.141, "c": 9, "beta": 109.16}, "sites": [["Cs", "1a", 0, 0, 0], ["Cs", "1e", 0.5, 0.5, 0], ["K", "1f", 0, 0.5, 0.5], ["In", "1g", 0.5, 0, 0.5], ["I", "2m", 0.2416, 0, 0.722], ["I", "2n", 0.2599, 0.5, 0.2783]], "relaxed_in": "r²SCAN+rVV10", "starting_structure": "a calculated one from the Alexandria database"}, "ground_state": {"method": "r²SCAN+rVV10", "program": "dft", "energy_above_hull_meV_per_atom": 49, "magnetic_order": "none"}, "run_times": {"this_property": ["r²SCAN+rVV10 single point with band energies, 6 runs (8 atoms, 32 k-points): from 9 s (bands at 73 k-points) to 25 s (bands at 320 k-points) on 16 vCPUs (Intel Xeon), summing to 99 s.", "BoltzTraP2, band interpolation and Boltzmann transport (8 atoms, 2 bands, 624 irreducible k-points): 14 s on 4 vCPUs (AMD EPYC).", "Together these used 27 vCPU-minutes."]}}